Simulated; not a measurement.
{"what": "Modifying a surface, as before an etch: added HCl, on a rearranged form of bare monoclinic ZrO₂(001)", "coverage": "12 HCl molecules in the cell, which is 11.2 per nm², or 3 for each (1×1) cell of the unreconstructed face", "series": "The coverage changes, through 1, 3, 6, 9 and 12 in the cell.", "method": "Plane-wave PAW DFT in our DFT code, with a smooth cutoff centred on 570 eV, a Γ-centred 2×2 mesh, a dipole correction, and Gaussian smearing of 0.02 eV, extrapolated to zero. Slabs and gases were relaxed in r²SCAN+rVV10. RPBE, rev-vdW-DF2 and HSE06 are single points on the r²SCAN+rVV10 structures and lattice, and of those only rev-vdW-DF2 has dispersion. The cell keeps the untreated lattice, so a modified layer can be strained. Energies have no zero-point, thermal or spin–orbit terms, and none is a barrier. Each slab's energy had a search for lower electronic states, spin-polarised ones included (a lighter one in HSE06). Each gas is the lowest of a few shapes, in each functional's own lowest spin, which needn't be the measured ground state.", "starting_surface": "Zr₃₂O₆₄, over 107.3 Å². The slab was cut from the bulk crystal, with 4 trilayers, of which the lowest is held. Its back is bare and relaxed. All that, and any count in its name, describes the surface as it was first made. A further search with nothing added, on learned potentials and then in DFT, found a rearranged form, which is the start here. Its energy against the first, in eV a cell, is -0.31 in r²SCAN+rVV10, -0.10 in RPBE and -0.19 in rev-vdW-DF2. Back bonds broken: 2 Zr–O. New ones: 2 Zr–O. A real surface needn't have this form.", "search": "Basin hopping with short anneals, on the learned potentials PET-MAD-XS and PET-MAD-S (1.6), which have no spin, tried 14,234 structures, with the added atoms on the surface, in its bonds and beneath it. From the lowest, 200 more were tried on another learned potential. The lowest from a search that began on the surface as it was first made was a start and a candidate too. The lowest structures on like materials, at a neighbouring coverage (after a further search) and with other added elements were also tried here, first on a learned potential. The structure shown was missed by this coverage's own search, and made from the lowest on a material with other elements of the same groups. The surface's own atoms could move, but none was added or lost. A structure didn't count if a molecule had come off (but for a hydride that hydrogen bonds hold), if two like added atoms had bonded, if one lay among the held atoms, or if it stood over 6 Å above the starting top. DFT calculated 27 of them and relaxed 20, with PET-MAD-S choosing the optimiser's steps. The lowest in this cell needn't be the real surface's form, nor one that it can reach.", "known_errors": "This surface's values haven't been checked against measurements. On elemental metals, r²SCAN+rVV10 overbound 14 measured adatoms by a mean 12% of their bonds (0.41 eV), and RPBE erred by 5%. Against nine measured enthalpies of reactions among main-group gases, the bare electronic energies were off by a mean 2% (0.16 eV) in r²SCAN+rVV10, 8% in RPBE, 5% in rev-vdW-DF2 and 2% in HSE06. Against four of tungsten's fluorides, which also lack spin–orbit coupling, r²SCAN+rVV10 overbound by a mean 7% (0.9 eV). Removal energies haven't been checked against measurements, and aren't etch rates. They can jump by several eV between coverages, with how well the hole heals. Of about 1,600 whose remaining atoms another calculation also reached, a fifth were over 10% lower with the rest in its lowest known form. RPBE's removal energies can be far below the others'. In one test each on Si, TiN and HfO₂, relaxing the slabs in RPBE at its own volume raised them by 1, 5 and 19% (up to 0.65 eV), which closed under a fifth of that difference. A second search, twice as hard and from another seed, ended over 0.05 eV a cell above or below the first in 3 of 78 plain overlayers, and in 33 of 76 rebuilt layers. Those 33 differed by a median 3% of the mean reaction energy (0.04 eV), and four by over 10%. On the same structures and one k-point, VASP differed from our DFT code by a mean 0.7% in both 173 reaction energies (0.01 eV) and 100 removal energies (0.03 eV). Lower structures can still have been missed. A rebuilt layer's shift of levels depends on the structure that its search ended in, which all the methods share. In 76 such layers a second search moved it by a mean 22% (0.24 eV) in r²SCAN+rVV10, and by up to 2 eV, with a change of sign. It moved 78 plain overlayers' shifts by a mean 4%, and seven of those by 0.05 to 0.5 eV.", "lowest_structure_in_r²SCAN+rVV10": "Back bonds broken in the cell: 10. Added atoms that lie beneath a neighbour, other than H on N, O or a halogen: 3. Atoms other than H, N, O, S and halogens that lie over 1.2 Å from the starting places that they best match: 2 Zr (up to 4.8 Å; 2 lifted by over 1.5 Å, and at most 4.0). Still whole: 0 of the 12 HCl. New bonds among the surface's own atoms: 3 Zr–O. Formed, and still on the surface: 2 H₂O (2 bonded to an atom of the surface).", "reaction_energies_eV (negative is downhill)": [{"reaction": "HCl(g) → HCl(surface, split or whole)", "mean_from_the_starting_surface": {"r²SCAN+rVV10": -1.28, "RPBE": -0.62, "rev-vdW-DF2": -1.12, "HSE06": -1.01}, "methods_on_its_sign": "they agree", "mean_from_9_to_12_in_the_cell": {"r²SCAN+rVV10": -0.7, "RPBE": -0.54, "rev-vdW-DF2": -0.66, "HSE06": -0.58}}], "taking_off_an_atom": {"about": "The energy to take one atom of the surface into the gas, alone or with ligands from within 5 Å. PET-MAD-S ranked up to 12 unlike atoms that have enough within that reach, mostly with only their own and the nearest others, and DFT relaxed what the easiest of those left behind. That had no further search, so each value is an upper bound on its reaction's energy in this cell. A lone atom was taken from a modified site. Bonds and moves are net changes, since a like atom can drop into the hole. Only these products were tried.", "from_this_surface": [{"leaves_as": "ZrCl₄(g)", "its_unpaired_electrons_in_r²SCAN+rVV10": 0, "energy_eV": {"r²SCAN+rVV10": 2.35, "RPBE": 0.34, "rev-vdW-DF2": 2.02, "HSE06": 1.27}, "methods_on_the_sign": "they agree", "bonds_cut": {"Zr–O": 1, "Zr–Cl": 2}, "its_ligands": "It had 4 of its 4 ligands already.", "atoms_tried": 3, "largest_move_of_the_rest_Å": 1.02, "with_the_rest_in_its_lowest_known_form": {"about": "Another calculation reached a lower structure of the remaining atoms, by taking ZrCl₄ off the surface with added HCl (12 in the cell), in another structure of that surface. Getting there from this one may take several hops, which weren't calculated.", "energy_eV": {"r²SCAN+rVV10": 1.96, "RPBE": 1.36, "rev-vdW-DF2": 1.87, "HSE06": 1.38}}}, {"leaves_as": "H₂O(g)", "its_unpaired_electrons_in_r²SCAN+rVV10": 0, "energy_eV": {"r²SCAN+rVV10": 0.95, "RPBE": 0.71, "rev-vdW-DF2": 0.86, "HSE06": 0.82}, "methods_on_the_sign": "they agree", "bonds_cut": {"Zr–O": 1}, "net_bonds_gained_by_the_rest": {"Zr–O": 1}, "its_ligands": "It had 2 of its 2 ligands already.", "atoms_tried": 7, "largest_move_of_the_rest_Å": 3.72}]}, "the_modified_layer": {"about": "All in r²SCAN+rVV10, as means over each group. For the surface's own atoms, two numbers are the values before and after the modification. Bonds are judged by distance. A back bond joins two of the starting surface's atoms, other than H and terminal groups, and counts as broken once it's 25% longer or another atom has gone into it. ICOHP (more negative for a stronger covalent bond, and not a bond energy) and the bond order ICOBI come from our DFT code's own, still provisional projection, and compare only between bonds of the same elements. Bader's charges are left out where their basins are in doubt. Löwdin's depend on the projection, and show only trends.", "added_atoms": [{"atoms": "8 Cl, bonded to 1 Zr", "height_over_those_Å": 1.34, "Bader_charge_e": -0.64, "Löwdin_charge_e": -0.34, "Cl–Zr": {"length_Å": 2.447, "range_Å": [2.34, 2.63], "ICOHP_eV": -4.51, "ICOBI": 0.81}}, {"atoms": "3 Cl, bonded to 2 Zr, with at least one of those over 0.6 Å above it", "height_over_those_Å": 0.38, "Bader_charge_e": -0.7, "Löwdin_charge_e": -0.37, "Cl–Zr": {"length_Å": 2.683, "range_Å": [2.5, 2.84], "ICOHP_eV": -2.65, "ICOBI": 0.42}}, {"atoms": "1 Cl, bonded to 2 Zr", "height_over_those_Å": 1.13, "Bader_charge_e": -0.66, "Löwdin_charge_e": -0.32, "Cl–Zr": {"length_Å": 2.616, "range_Å": [2.56, 2.67], "ICOHP_eV": -2.89, "ICOBI": 0.47}}, {"atoms": "12 H, bonded to 1 O", "height_over_those_Å": 0.46, "Bader_charge_e": 0.62, "Löwdin_charge_e": 0.4, "H–O": {"length_Å": 0.975, "ICOHP_eV": -9.09, "ICOBI": 0.74}}], "lowest_and_highest_added_atom_over_the_starting_top_Å": [-1.56, 4.86], "mean_distance_to_the_nearest_like_added_atom_Å": {"H": 2.41, "Cl": 3.4}, "the_surface's_atoms": [{"atoms": "8 O, bonded to 1 H of the added atoms", "rise_Å": -0.13, "Bader_charge_e": [-1.29, -1.3], "change_of_Löwdin_charge_e": 0.01, "back_bonds_an_atom": {"before": 2.5, "kept": 1.9, "broken": 0.6, "new": {"Zr": 0.2}}, "kept_back_bonds": {"to": "Zr", "length_Å": [2.07, 2.155], "ICOHP_eV": [-5.34, -4.03], "ICOBI": [0.74, 0.512]}}, {"atoms": "2 lifted O, bonded to 2 H of the added atoms", "rise_Å": 2.61, "Bader_charge_e": [-1.23, -1.25], "change_of_Löwdin_charge_e": 0.01, "back_bonds_an_atom": {"before": 2.0, "kept": 1.0, "broken": 1.0}, "kept_back_bonds": {"to": "Zr", "length_Å": [1.933, 2.236], "ICOHP_eV": [-7.13, -3.11], "ICOBI": [1.063, 0.39]}}, {"atoms": "5 Zr, bonded to 1 Cl of the added atoms", "rise_Å": -0.07, "Bader_charge_e": [2.61, 2.68], "change_of_Löwdin_charge_e": 0.03, "back_bonds_an_atom": {"before": 5.6, "kept": 5.4, "broken": 0.2, "new": {"O": 0.4}}, "kept_back_bonds": {"to": "O", "length_Å": [2.117, 2.125], "ICOHP_eV": [-4.73, -4.35], "ICOBI": [0.642, 0.567]}}, {"atoms": "1 Zr, bonded to 2 Cl of the added atoms", "rise_Å": -0.06, "Bader_charge_e": [2.63, 2.64], "change_of_Löwdin_charge_e": -0.05, "back_bonds_an_atom": {"before": 6.0, "kept": 5.0, "broken": 1.0}, "kept_back_bonds": {"to": "O", "length_Å": [2.143, 2.142], "ICOHP_eV": [-4.25, -4.17], "ICOBI": [0.564, 0.556]}}, {"atoms": "1 lifted Zr, bonded to 4 Cl of the added atoms", "rise_Å": 3.0, "Bader_charge_e": [2.61, 2.51], "change_of_Löwdin_charge_e": -0.28, "back_bonds_an_atom": {"before": 5.0, "kept": 1.0, "broken": 4.0, "new": {"O": 1.0}}, "kept_back_bonds": {"to": "O", "length_Å": [1.934, 2.213], "ICOHP_eV": [-7.01, -3.3], "ICOBI": [1.044, 0.421]}}, {"atoms": "1 lifted Zr, bonded to 5 Cl of the added atoms", "rise_Å": 3.96, "Bader_charge_e": [2.59, 2.47], "change_of_Löwdin_charge_e": -0.28, "back_bonds_an_atom": {"before": 5.0, "kept": 1.0, "broken": 4.0}, "kept_back_bonds": {"to": "O", "length_Å": [1.931, 2.259], "ICOHP_eV": [-7.26, -2.92], "ICOBI": [1.082, 0.359]}}], "broken_back_bonds_in_the_cell": 10}, "levels_eV": {"about": "The edges are the highest filled and lowest empty levels on the mesh, from the vacuum over the top face. The whole slab's are often states of its untreated back, so the upper half's take only levels with a third or more of their weight above about the starting slab's middle, and can jump by 1 eV or more as a level crosses that share. They are a thin slab's, which may be surface states, and aren't the bulk's ionisation energy or electron affinity.", "edges": {"r²SCAN+rVV10": {"before": {"whole_slab": [-7.68, -3.7], "upper_half": [-8.02, -3.51]}, "after": {"whole_slab": [-8.11, -4.13], "upper_half": [-8.26, -4.11]}}, "HSE06": {"before": {"whole_slab": [-8.43, -3.37], "upper_half": [-8.76, -3.16]}, "after": {"whole_slab": [-8.85, -3.79], "upper_half": [-8.88, -3.78]}}}, "rise_of_the_vacuum_level_over_the_held_atoms'_potential": {"r²SCAN+rVV10": 0.43, "RPBE": 0.52, "rev-vdW-DF2": 0.36, "HSE06": 0.42}}, "other_structures": {"others_that_r²SCAN+rVV10_relaxed_to_within_0.01_to_0.2_eV_a_cell": 0, "some_with_other_sites_or_bonds (which needn't be the next lowest)": [{"r²SCAN+rVV10_energy_above_this_one_eV_a_cell": 0.67, "added_atoms": "11 H bonded to 1 O; 7 Cl bonded to 1 Zr; 2 Cl bonded to 2 Zr; 1 Cl bonded to 1 H; 1 Cl bonded to 1 Zr, with at least one of those over 0.6 Å above it; 1 Cl bonded to 2 Zr, with at least one of those over 0.6 Å above it; 1 H bonded to 1 Cl. Broken bonds of the surface's own: 5. New ones: 1."}, {"r²SCAN+rVV10_energy_above_this_one_eV_a_cell": 0.83, "added_atoms": "11 H bonded to 1 O; 5 Cl bonded to 1 Zr; 3 Cl bonded to 2 Zr; 1 Cl bonded to 1 H; 1 Cl bonded to 1 Zr, with at least one of those over 0.6 Å above it; 1 Cl bonded to 2 Zr, with at least one of those over 0.6 Å above it; 1 Cl bonded to 3 Zr, with at least one of those over 0.6 Å above it; 1 H bonded to 1 Cl. Broken bonds of the surface's own: 6. New ones: 1."}, {"r²SCAN+rVV10_energy_above_this_one_eV_a_cell": 3.17, "added_atoms": "8 H bonded to 1 O; 6 Cl bonded to 2 Zr; 4 Cl bonded to 1 H; 4 H bonded to 1 Cl; 2 Cl bonded to 1 Zr. Broken bonds of the surface's own: 0."}]}, "structure": {"about": "Relaxed in r²SCAN+rVV10, in Cartesian Å, and without its 52 deepest atoms.", "cell": [[10.255, 0.0, 0.0], [0.0, 10.464, 0.0], [0.0, 0.0, 29.0]], "added": ["Cl 9.46 1.81 16.93", "Cl 1.93 6.09 16.14", "Cl 8.64 5.09 15.79", "H 1.26 4.19 15.14", "Cl 2.45 9.49 14.68", "Cl 6.64 2.22 14.68", "H 4.96 8.71 14.59", "H 1.52 2.92 14.21", "H 5.55 7.31 14.18", "Cl 3.93 4.97 13.79", "Cl 9.75 0.77 13.68", "Cl 0.39 7.09 13.25", "H 8.29 8.73 13.01", "Cl 6.95 6.60 12.92", "H 7.24 1.23 12.81", "Cl 2.75 1.78 12.69", "Cl 8.79 3.89 12.49", "H 1.32 4.78 12.37", "H 1.16 10.06 12.35", "H 6.16 4.81 12.28", "Cl 5.25 9.55 12.01", "H 5.07 0.99 10.93", "H 9.82 6.04 10.78", "H 3.82 9.50 10.51"], "others": ["Zr 8.94 2.92 14.94", "O 4.80 7.75 14.66", "O 0.84 3.50 14.59", "Zr 2.72 7.19 14.15", "O 3.03 7.15 12.11", "O 8.28 8.94 12.07", "O 7.47 1.23 11.86", "O 5.69 4.29 11.58", "O 1.83 4.61 11.57", "O 0.80 9.70 11.52", "Zr 3.90 5.43 11.16", "Zr 9.08 0.18 11.09", "Zr 1.60 7.90 10.81", "Zr 6.90 7.96 10.71", "Zr 6.97 2.92 10.66", "Zr 1.80 2.70 10.61", "O 0.05 1.72 10.47", "O 5.19 6.77 10.36", "O 5.25 1.76 10.35", "O 10.24 6.78 10.32", "O 3.20 9.10 9.87", "O 3.38 3.95 9.76", "O 8.42 9.24 9.70", "O 8.37 3.92 9.59", "O 2.78 6.50 9.50", "O 8.01 1.28 9.43", "O 7.82 6.66 9.36", "O 2.76 1.37 9.36", "O 5.96 8.88 9.05", "O 0.88 8.75 8.99", "O 0.90 3.62 8.94", "O 5.99 3.62 8.91", "Zr 4.39 7.59 8.53", "Zr 4.39 2.38 8.49", "Zr 9.49 2.46 8.48", "Zr 9.46 7.59 8.44", "Zr 2.09 10.22 8.18", "Zr 7.28 5.00 8.11", "Zr 7.24 10.23 8.11", "Zr 2.13 5.00 8.10", "O 0.45 0.94 7.75", "O 5.63 0.98 7.68", "O 5.61 6.23 7.68", "O 0.49 6.21 7.67"]}, "run_times": ["r²SCAN+rVV10 relaxation of the starting surface in our DFT code, with other functionals' single points, 2 runs (96 atoms): 742 to 1,550 s each on 16 vCPUs (Intel Xeon).", "r²SCAN+rVV10 relaxations of a gas in our DFT code, with other functionals' single points, 3 runs (2 to 5 atoms): 182 to 800 s each on 8 vCPUs (AMD EPYC).", "relaxations with the treatment undone, on the learned potential PET-MAD-S (1.6): 27 s on 16 vCPUs (AMD EPYC 9755).", "HSE06 single points in our DFT code, from r²SCAN+rVV10's states (96 atoms): 938 s on 32 vCPUs (Intel Xeon).", "basin hopping on the learned potentials PET-MAD-XS and PET-MAD-S (1.6), 5 runs (120 atoms): 2,697 to 5,453 s each on 16 vCPUs (AMD EPYC).", "random changes to structures, with no calculation: 7 s on 4 vCPUs (AMD EPYC).", "relaxations with a learned potential, and not DFT, 7 runs (120 atoms): 2 to 16 s each on one shared H100.", "r²SCAN+rVV10 relaxations of a coverage's candidates in our DFT code, with other functionals' single points, 3 runs (120 atoms): 721 to 7,683 s each on 16 vCPUs (Intel Xeon, Intel Xeon 6975P-C).", "r²SCAN+rVV10 relaxations of the surfaces that products leave behind, in our DFT code, with other functionals' single points (117 atoms): 2,647 s on 16 vCPUs (AMD EPYC 9755).", "HSE06 single points in our DFT code, from r²SCAN+rVV10's states (120 atoms): 102 s on one H100."]}